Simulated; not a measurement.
{"formula": "C7H6CuIN4", "space_group": "P-1", "property": "Bader charges", "method": {"name": "r²SCAN+rVV10, with Bader's analysis of the density", "program": "our DFT code", "known_error": "In our tests on over 100 crystals, our DFT code's and VASP's mean charges of an element differed by 0.01 e in the median, and by about 0.3 e at most, in perchlorates, where our DFT code's match a calculation with all the electrons."}, "notes": ["Sites are numbered by element in the order of the structure's list, and are given only where an element's atoms differ by 0.05 e or more.", "A Bader charge is not an oxidation state: in a salt it's usually smaller, and in an alloy it also counts how the atoms share the space.", "Our own script averages the atoms' charges, and gives any maximum of the density on a bond between two like atoms of a non-metal or metalloid to those atoms.", "The values leave out spin–orbit coupling.", "The remaining notes are on the crystal's structure and ground state.", "r²SCAN binds monovalent Cu in halides too weakly against divalent Cu and the metal, by 0.3 to 0.5 eV for each Cu atom in our tests against measurement. So it makes the real CuCl, CuBr and CuI unstable, and halides with less Cu too stable.", "r²SCAN+rVV10 puts Cu's and Ag's filled d levels too high, so such a compound's gap is typically 0.6 to 1.1 eV too narrow, and can close."], "values": {"mean_charges_e": {"Cu": 0.58, "C": 0.51, "N": -1.07, "H": 0.12, "I": -0.56}, "charges_of_unlike_sites_e": {"C1": 0.0, "C2": 0.58, "C3": 0.35, "C4": -0.01, "C5": 0.51, "C6": 1.06, "C7": 1.05, "N1": -1.31, "N2": -0.94, "N3": -1.29, "N4": -0.74, "H1": 0.09, "H2": 0.12, "H3": 0.14, "H4": 0.1, "H5": 0.1, "H6": 0.17}, "mean_basin_volumes_Å3": {"Cu": 14.6, "C": 9.8, "N": 13.2, "H": 6.0, "I": 46.2}}, "structure": {"cell": {"a": 7.737, "b": 8.047, "c": 8.668, "alpha": 104.62, "beta": 98.26, "gamma": 118.34}, "sites": [["Cu", "2i", 0.1412, 0.1001, 0.4326], ["C", "2i", 0.0039, 0.6531, 0.8909], ["C", "2i", 0.1032, 0.1735, 0.9139], ["C", "2i", 0.1483, 0.3159, 0.068], ["C", "2i", 0.199, 0.7692, 1.0082], ["C", "2i", 0.2338, 0.9081, 0.1593], ["C", "2i", 0.3559, 0.5071, 0.7046], ["C", "2i", 0.4393, 0.5948, 0.3208], ["N", "2i", 0.0852, 0.9366, 0.1987], ["N", "2i", 0.3489, 0.4252, 0.1825], ["N", "2i", 0.3725, 0.358, 0.6052], ["N", "2i", 0.48, 0.3592, 0.165], ["H", "2i", 0.0284, 0.4556, 0.2295], ["H", "2i", 0.2193, 0.1458, 0.8803], ["H", "2i", 0.2199, 0.5147, 0.6769], ["H", "2i", 0.3255, 0.7551, 0.9824], ["H", "2i", 0.3846, 1.0004, 0.2529], ["H", "2i", 0.3688, 0.6789, 0.3625], ["I", "2i", 0.1774, 0.846, 0.5715]], "relaxed_in": "r²SCAN+rVV10", "starting_structure": "a measured one from the Crystallography Open Database"}, "ground_state": {"method": "r²SCAN+rVV10", "program": "our DFT code", "energy_above_hull_meV_per_atom": 237, "magnetic_order": "none"}, "notes_on_the_results": {"notes": ["The remaining notes are on the crystal's structure and ground state.", "Its volume ends 7% smaller than in the measured structure from which it began. The calculation leaves out thermal and zero-point expansion."]}, "run_times": {"this_property": ["Our DFT code, r²SCAN+rVV10 single point with Bader charges (38 atoms, 100 k-points): 35 s on 16 vCPUs (AMD EPYC)."]}}